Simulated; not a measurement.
{"material": "amorphous Si oxynitride with 49% N", "nominal_atomic_percent": {"N": 30.2, "O": 31.43, "Si": 38.37}, "how_its_cells_were_made": "The learned potential PET-MAD-S 1.6 cooled 6 melts of about 99 atoms (starting temperature 4000 to 4300 K) at 87 to 95 K/ps, with its pressure corrected to DFT's, to 45% of their starting temperature, and then to 300 K in a few ps. VASP, in r²SCAN+rVV10 without spin, then relaxed each glass's atoms and volume at 0 K. Springs kept the hot anions from pairing. So fast a quench leaves more disorder than a real glass has, and the composition may really crystallise or unmix.", "cell": "Number 1 of 6. One cell's values scatter about the glass's.", "atoms_in_the_cell": {"N": 30, "O": 31, "Si": 38}, "structure": {"method": "A learned potential's quench, last relaxed in r²SCAN+rVV10 by our DFT code.", "cubic_cell_side_angstrom": 10.67, "positions_angstrom": {"N": [[10.26, 7.37, 5.32], [6.28, 3.65, 2.6], [8.59, 3.13, 4.21], [8.08, 5.91, 4.24], [5.69, 9.74, 8.36], [3.53, 4.64, 5.86], [7.21, 7.11, 6.11], [0.86, 8.12, 1.79], [7.51, 5.95, 10.46], [8.3, 3.34, 0.01], [4.68, 5.33, 9.92], [2.07, 6.45, 4.24], [5.53, 2.82, 10.6], [10.44, 5.04, 9.51], [5.26, 8.02, 10.63], [0.68, 5.15, 6.52], [3.09, 9.5, 1.17], [9.43, 9.8, 2.13], [2.73, 9.11, 3.8], [6.86, 1.35, 4.64], [5.17, 6.16, 4.21], [5.15, 0.21, 0.24], [8.63, 5.54, 8.0], [4.51, 10.11, 5.66], [6.3, 4.11, 5.35], [0.86, 0.81, 8.1], [8.43, 7.58, 1.94], [4.53, 0.6, 3.07], [1.35, 0.24, 2.37], [0.38, 2.46, 10.23]], "O": [[9.1, 1.36, 6.55], [8.1, 8.8, 4.32], [9.16, 10.61, 8.85], [8.33, 8.24, 8.22], [6.54, 9.65, 2.38], [1.98, 8.63, 6.37], [2.04, 0.47, 5.59], [10.21, 9.66, 6.63], [9.68, 1.7, 1.87], [0.0, 4.06, 1.29], [8.58, 4.92, 2.04], [0.7, 10.3, 10.47], [3.4, 7.11, 2.02], [4.57, 2.1, 5.63], [9.75, 8.35, 10.4], [2.7, 1.11, 10.48], [2.26, 4.7, 0.1], [6.06, 6.11, 1.78], [10.58, 5.0, 3.88], [9.82, 0.7, 4.23], [0.23, 7.34, 7.91], [3.74, 4.61, 2.99], [3.74, 2.69, 9.11], [2.53, 5.21, 8.31], [7.01, 1.43, 1.68], [2.77, 7.26, 10.15], [5.46, 3.79, 7.74], [2.09, 2.83, 6.98], [6.14, 6.75, 8.39], [7.42, 9.5, 10.39], [3.42, 0.55, 7.8]], "Si": [[8.01, 9.06, 2.72], [1.18, 1.05, 9.8], [3.03, 5.71, 9.77], [7.68, 6.15, 1.48], [2.11, 1.23, 7.05], [9.8, 2.77, 0.72], [2.78, 9.67, 5.37], [9.87, 8.3, 1.35], [8.54, 7.39, 5.0], [4.95, 3.76, 9.29], [8.66, 4.89, 9.67], [2.16, 7.67, 2.97], [8.66, 1.56, 4.97], [9.97, 0.34, 7.51], [5.18, 0.82, 4.74], [5.83, 9.56, 10.01], [1.41, 9.69, 1.11], [0.79, 4.13, 10.55], [4.66, 10.32, 7.33], [9.03, 4.67, 3.59], [3.03, 10.4, 2.68], [6.84, 2.91, 1.01], [5.91, 6.53, 9.97], [4.93, 3.62, 6.2], [8.7, 9.18, 9.47], [4.25, 1.6, 10.3], [6.87, 3.05, 4.11], [2.19, 4.44, 6.92], [5.81, 0.33, 1.84], [6.59, 5.83, 5.11], [10.33, 0.46, 2.7], [0.37, 8.29, 6.59], [3.69, 7.99, 0.66], [7.58, 6.91, 7.71], [5.3, 5.09, 2.79], [3.55, 5.53, 4.39], [10.38, 5.77, 7.93], [0.57, 5.96, 4.99]]}}, "density": {"method": "The volume that VASP's r²SCAN+rVV10 gave after the learned potential's quench.", "known_error": "It was 4% from the measured density (root mean square) in 45 oxide glasses and dense films.", "g_per_cm3": 2.71}, "thermal_conductivity": {"method": "Calculated by the harmonic theory of Allen and Feldman, in r²SCAN+rVV10 without spin, by our plane-wave PAW DFT code. That relaxed the cell's atoms again at its volume, to 0.003 eV/Å, and found its force constants by perturbation theory, at 500 eV and Γ. They were interpolated to 4×4×4 wavevectors, with the long-ranged forces of the Born charges. A mode's diffusivity sums its couplings to the others by the heat flux, and we gave that sum's delta function a Gaussian's standard deviation of 1.7 meV, which is four spacings of the lower half of the modes. The modes have Bose–Einstein statistics, and the structure is frozen at every temperature. Anharmonicity, the long free paths of sound waves, any electrons' heat and a film's interfaces are left out.", "known_error": "It usually reads low, and it failed its check on films. For about 55 bulk oxide glasses at room temperature, it gave a median 0.8 of the measured value, and 0.65 to 1.1 for eight in ten. About a quarter of those were measured as diffusivities, which we multiplied by our own heat capacities. For 19 oxide and nitride films the median was 0.8 too, but that range was 0.5 to 1.6, and it predicted the changes between one laboratory's films no better than assuming none. In–Zn and In–Ga–Zn oxides read 0.45 to 0.75, and no oxide of Hf or Zr could be checked. Other temperatures are nearly unchecked, and the cold values can be much lower still, as Si₃N₄'s was at 100 K.", "cautions": ["Some of these results are doubtful; see the notes after them."], "at_300_k_w_per_m_k": 1.15, "along_x_y_and_z_at_300_k_w_per_m_k": [1.22, 1.08, 1.14], "by_temperature_w_per_m_k": {"100 K": 0.457, "150 K": 0.707, "200 K": 0.897, "250 K": 1.04, "300 K": 1.15, "400 K": 1.3, "500 K": 1.39, "600 K": 1.45}, "notes_on_the_results": {"cautions": ["In this cell, halving or doubling the Gaussian changes the value at 100 K by 11%."]}}, "dielectric_response": {"method": "Perturbation theory in r²SCAN+rVV10 by our DFT code, on a shifted 2×2×2 mesh, with the ions' part from the harmonic modes at Γ. One soft mode can dominate that part in a cell.", "known_error": "These weren't themselves checked against measurements. In 356 oxide cells both constants were a median 2% above those of a method in VASP, whose static constant erred by about 25% against measured oxides. That one was 1.6 to 1.8 times too high for five of nine films with much La or Zr, and only 0.4 to 0.6 of the four highest measured constants, those of Nb₂O₅, SrTa₂O₆, LaLuO₃ and a bismuth borate.", "electronic_dielectric_constant": 3.08, "static_dielectric_constant": 5.88, "mean_born_charges_e": {"N": -2.17, "O": -1.83, "Si": 3.21}}, "run_times": ["r²SCAN+rVV10 relaxation, perturbation theory with a field and Allen–Feldman sums in our DFT code (99 atoms): 359 s on 16 vCPUs (AMD EPYC)."]}